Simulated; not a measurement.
{"formula": "Pd3CuZn6", "space_group": "P2_1/m", "property": "orbital make-up of the electronic states", "method": {"name": "r²SCAN, with Löwdin's projections of the states", "program": "our DFT code", "known_error": "In our tests on 61 crystals, our DFT code and VASP agreed within 0.05 eV on a centre and 1 point on a share nine times in ten, but another choice of orbitals often changes a share by 10 to 60% of itself, and typically moves a centre by 0.1 eV, or by 0.3 for an early metal's d and 0.7 for a metal's p."}, "notes": ["Our DFT code projects the states on free atoms' orbitals, made orthogonal by Löwdin's method, and our own script averages over energy, so counts and shares are approximate.", "A shell's centre is the mean energy of the middle 80% of its filled states, over all its element's atoms, and its marks are the means around their 10% and 90% points. Its count includes its share of the bonds, so a formally empty shell has one too.", "In our tests against measurement (in arXiv:1505.05245 and arXiv:2007.11150), r²SCAN put the d states of Zn and Cd 1.6 to 3.2 eV too high.", "Energies are from the Fermi level, and states are counted down to −12 eV, or −17 for Zn 3d. A shell may have gaps between its marks, so its centre is a mean and needn't be a level. Weight in a distant band can pull a mark far out, and the centre too.", "Densities of states are of both spins, and are converged to about 5%, except beside narrow peaks and in dips. Those at the Fermi level are averaged over about 0.1 eV, so beside a steep edge they take in its tail."], "caution": "Some of these results are doubtful; see the notes after them.", "structure": {"cell": {"a": 7.163, "b": 4.355, "c": 9.427, "beta": 111.49}, "sites": [["Pd", "2e", 0.0791, 0.25, 0.2221], ["Pd", "2e", 0.2985, 0.25, 0.0193], ["Pd", "2e", 0.6714, 0.25, 0.6195], ["Cu", "2e", 0.8938, 0.25, 0.4318], ["Zn", "2e", 0.0798, 0.25, 0.7154], ["Zn", "2e", 0.2749, 0.25, 0.5222], ["Zn", "2e", 0.4888, 0.25, 0.3245], ["Zn", "2e", 0.5, 0.25, 0.8314], ["Zn", "2e", 0.697, 0.25, 0.1399], ["Zn", "2e", 0.8939, 0.25, 0.9239]], "relaxed_in": "r²SCAN", "starting_structure": "a calculated one from the Alexandria database"}, "values": {"filled_shells": {"Pd 4d": {"electrons_per_atom": 9.6, "centre_eV": -3.38, "lower_mark_eV": -5.5, "upper_mark_eV": -2.0}, "Cu 3d": {"electrons_per_atom": 9.8, "centre_eV": -3.23, "lower_mark_eV": -4.4, "upper_mark_eV": -2.4}, "Zn 3d": {"electrons_per_atom": 10.0, "centre_eV": -7.65, "lower_mark_eV": -8.2, "upper_mark_eV": -7.0}}, "states_at_the_fermi_level_per_eV_per_atom": 0.29, "mean_states_per_eV_per_atom_in_ranges_from_the_fermi_level": {"−1.5 to 0 eV": 0.32, "−0.3 to 0 eV": 0.31, "0 to 0.3 eV": 0.27, "0 to 1.5 eV": 0.26}, "shares_at_the_fermi_level_percent": {"Pd 4d": 19, "Cu 3d": 3, "Zn 3d": 1, "the rest": 76}, "states_at_the_fermi_level_per_eV_per_atom_of_its_element": {"Pd 4d": 0.19, "Cu 3d": 0.088, "Zn 3d": 0.007}}, "ground_state": {"method": "r²SCAN", "program": "our DFT code", "energy_above_hull_meV_per_atom": 28, "magnetic_order": "none"}, "notes_on_the_results": {"notes": ["Within 1.5 eV of the Fermi level the density of states, per eV and atom and averaged over about 0.1 eV, is highest (0.41) at the lower end of that range. Within 1.5 eV of the Fermi level it is lowest (0.23) at +1.30 eV.", "The rest of the states lies in shells that aren't named, such as most elements' outer s, or in no orbital, as between the atoms. At the Fermi level it is so large that the named shells are a poor description. Most metals' empty p shells aren't projected on, so their neighbours' counts and shares take in part of that weight."]}, "run_times": {"this_property": ["Our DFT code, r²SCAN single point with density of states (20 atoms, 192 k-points, 1,200-point k-mesh for the density of states): 70 s on 16 vCPUs (AMD EPYC)."]}}